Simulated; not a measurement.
{"series": "Monolayers with C on the site of an anion beside C on the site of an anion in the same plane of atoms", "what_changes": "the host", "about": "These values are gathered from the members' own records, and the series may have further members that aren't given here. A pair of members is compared in the methods that have both. The methods disagree on it if two put it in opposite orders, each by more than any stated margin, and it's otherwise too close to tell if one is within that margin. Signs are counted likewise. A percentage is null where the mean size is within the margin. Agreement between methods doesn't show that they're right.", "quantities": [{"quantity": "the neutral defect's formation energy, with every element from its own phase, in eV", "methods_and_checks": ["Plane-wave DFT, of single defects or pairs in free-standing monolayers, in cells of 72 to 252 sites at Γ, with no spin–orbit coupling. Each charge's lowest shape and spin was searched for, and charged cells are corrected to a lone defect. HSE06, r²SCAN+rVV10 and rev-vdW-DF2 are relaxed on their own lattices. The screened hybrid, whose exact exchange follows the sheet's screening, is a single point on HSE06's structure. X_Y is X on a site of Y, v a vacancy, ad an adatom and i an interstitial. The levels missed their lab check, by about 15% of the gap against 12 that were measured on substrates, and ordered those no better than chance. HSE06's type of doping was right in 24 of 26 cases. No formation energy was checked against a measurement."], "members": [{"member": "C_S–C_S in MoS₂", "HSE06": 7.94, "r²SCAN+rVV10": 7.72, "rev-vdW-DF2": 7.43}, {"member": "C_S–C_S in WS₂", "HSE06": 7.87, "r²SCAN+rVV10": 7.57, "rev-vdW-DF2": 7.26}, {"member": "C_Se–C_Se in WSe₂", "HSE06": 6.59, "r²SCAN+rVV10": 6.18, "rev-vdW-DF2": 5.78}, {"member": "C_Se–C_Se in MoSe₂", "HSE06": 6.88, "r²SCAN+rVV10": 6.58, "rev-vdW-DF2": 6.18}, {"member": "C_Te–C_Te in MoTe₂", "HSE06": 5.32, "r²SCAN+rVV10": 4.94, "rev-vdW-DF2": 4.63}, {"member": "C_Se–C_Se in InSe", "HSE06": 8.24, "r²SCAN+rVV10": 8.14, "rev-vdW-DF2": 7.44}, {"member": "C_S–C_S in HfS₂", "note": "At the charge 0 the same atoms were 2.0 eV lower as another defect, in HSE06, which isn't counted.", "HSE06": 10.07, "r²SCAN+rVV10": 10.06, "rev-vdW-DF2": 9.38}, {"member": "C_Se–C_Se in PtSe₂", "note": "The defect overlaps its images, so this value depends on the cell's size. In r²SCAN+rVV10 it moves by +0.24 eV from Γ to the zone's boundary.", "HSE06": 8.28, "r²SCAN+rVV10": 7.75, "rev-vdW-DF2": 7.24}, {"member": "C_S–C_S in SnS₂", "note": "At the charge 0 the same atoms were 2.3 eV lower as another defect, in HSE06, which isn't counted.", "HSE06": 9.35, "r²SCAN+rVV10": 9.46, "rev-vdW-DF2": 8.69}], "agreement": {"margin": 0.1, "all methods": {"on_each_member's_sign": {"agree": 9, "disagree": 0}, "on_each_pair's_order": {"agree": 31, "disagree": 1, "too_close_to_tell": 4}}, "r²SCAN+rVV10 against HSE06": {"on_each_member's_sign": {"agree": 9, "disagree": 0}, "on_each_pair's_order": {"agree": 33, "disagree": 0, "too_close_to_tell": 3}, "mean_difference": -0.238, "mean_absolute_difference_as_percent_of_the_mean_size": 3.3, "mean_absolute_difference_in_changes_between_members_as_percent_of_their_mean_size": 14.4}, "rev-vdW-DF2 against HSE06": {"on_each_member's_sign": {"agree": 9, "disagree": 0}, "on_each_pair's_order": {"agree": 31, "disagree": 1, "too_close_to_tell": 4}, "mean_difference": -0.723, "mean_absolute_difference_as_percent_of_the_mean_size": 9.2, "mean_absolute_difference_in_changes_between_members_as_percent_of_their_mean_size": 9.9}}}, {"quantity": "the (+1/0) level, in eV above the middle of each method's own gap", "methods_and_checks": ["Plane-wave DFT, of single defects or pairs in free-standing monolayers, in cells of 72 to 252 sites at Γ, with no spin–orbit coupling. Each charge's lowest shape and spin was searched for, and charged cells are corrected to a lone defect. HSE06, r²SCAN+rVV10 and rev-vdW-DF2 are relaxed on their own lattices. The screened hybrid, whose exact exchange follows the sheet's screening, is a single point on HSE06's structure. X_Y is X on a site of Y, v a vacancy, ad an adatom and i an interstitial. The levels missed their lab check, by about 15% of the gap against 12 that were measured on substrates, and ordered those no better than chance. HSE06's type of doping was right in 24 of 26 cases. No formation energy was checked against a measurement."], "members": [{"member": "C_S–C_S in MoS₂", "note": "HSE06's gap is 2.22 eV.", "HSE06": -1.24, "screened hybrid": -1.22, "r²SCAN+rVV10": -1.16, "rev-vdW-DF2": -1.15}, {"member": "C_S–C_S in WS₂", "note": "HSE06's gap is 2.36 eV.", "HSE06": -1.39, "screened hybrid": -1.35, "r²SCAN+rVV10": -1.26}, {"member": "C_Se–C_Se in WSe₂", "note": "HSE06's gap is 2.08 eV.", "HSE06": -1.27, "screened hybrid": -1.23}, {"member": "C_Se–C_Se in MoSe₂", "note": "HSE06's gap is 1.98 eV.", "HSE06": -1.11, "screened hybrid": -1.09, "r²SCAN+rVV10": -1.04, "rev-vdW-DF2": -1.04}, {"member": "C_Te–C_Te in MoTe₂", "note": "HSE06's gap is 1.57 eV.", "HSE06": -0.81, "screened hybrid": -0.79, "r²SCAN+rVV10": -0.76, "rev-vdW-DF2": -0.79}, {"member": "C_Se–C_Se in InSe", "note": "HSE06's gap is 2.27 eV.", "HSE06": -0.44, "screened hybrid": -0.46, "r²SCAN+rVV10": -0.56, "rev-vdW-DF2": -0.41}, {"member": "C_S–C_S in HfS₂", "note": "HSE06's gap is 2.18 eV. At the charge +1 the same atoms were 2.5 eV lower as another defect, in r²SCAN+rVV10, which isn't counted. At the charge 0 the same atoms were 2.0 eV lower as another defect, in HSE06, which isn't counted. In HSE06 the charge +1 is never the lowest (negative U).", "HSE06": -0.69, "screened hybrid": -0.71}, {"member": "C_Se–C_Se in PtSe₂", "note": "HSE06's gap is 1.98 eV.", "HSE06": -1.09, "screened hybrid": -1.0, "r²SCAN+rVV10": -0.96, "rev-vdW-DF2": -0.85}, {"member": "C_S–C_S in SnS₂", "note": "HSE06's gap is 2.52 eV. At the charge +1 the same atoms were 0.4 eV lower as another defect, in HSE06, which isn't counted. At the charge 0 the same atoms were 2.3 eV lower as another defect, in HSE06, which isn't counted.", "HSE06": 0.59, "screened hybrid": 0.56}], "agreement": {"margin": 0.1, "all methods": {"on_each_member's_sign": {"agree": 9, "disagree": 0}, "on_each_pair's_order": {"agree": 31, "disagree": 0, "too_close_to_tell": 5}}, "screened hybrid against HSE06": {"on_each_member's_sign": {"agree": 9, "disagree": 0}, "on_each_pair's_order": {"agree": 33, "disagree": 0, "too_close_to_tell": 3}, "mean_difference": 0.0178, "mean_absolute_difference_as_percent_of_the_mean_size": 3.5, "mean_absolute_difference_in_changes_between_members_as_percent_of_their_mean_size": 6.6}, "r²SCAN+rVV10 against HSE06": {"on_each_member's_sign": {"agree": 6, "disagree": 0}, "on_each_pair's_order": {"agree": 13, "disagree": 0, "too_close_to_tell": 2}, "mean_difference": 0.0567, "mean_absolute_difference_as_percent_of_the_mean_size": 9.5, "mean_absolute_difference_in_changes_between_members_as_percent_of_their_mean_size": 24.8}, "rev-vdW-DF2 against HSE06": {"on_each_member's_sign": {"agree": 5, "disagree": 0}, "on_each_pair's_order": {"agree": 8, "disagree": 0, "too_close_to_tell": 2}, "mean_difference": 0.09, "mean_absolute_difference_as_percent_of_the_mean_size": 9.6, "mean_absolute_difference_in_changes_between_members_as_percent_of_their_mean_size": 26.3}}}, {"quantity": "the (0/-1) level, in eV above the middle of each method's own gap", "methods_and_checks": ["Plane-wave DFT, of single defects or pairs in free-standing monolayers, in cells of 72 to 252 sites at Γ, with no spin–orbit coupling. Each charge's lowest shape and spin was searched for, and charged cells are corrected to a lone defect. HSE06, r²SCAN+rVV10 and rev-vdW-DF2 are relaxed on their own lattices. The screened hybrid, whose exact exchange follows the sheet's screening, is a single point on HSE06's structure. X_Y is X on a site of Y, v a vacancy, ad an adatom and i an interstitial. The levels missed their lab check, by about 15% of the gap against 12 that were measured on substrates, and ordered those no better than chance. HSE06's type of doping was right in 24 of 26 cases. No formation energy was checked against a measurement."], "members": [{"member": "C_S–C_S in MoS₂", "note": "HSE06's gap is 2.22 eV.", "HSE06": 0.39, "screened hybrid": 0.31, "r²SCAN+rVV10": 0.34, "rev-vdW-DF2": 0.38}, {"member": "C_S–C_S in WS₂", "note": "HSE06's gap is 2.36 eV.", "HSE06": 0.16, "screened hybrid": 0.12, "r²SCAN+rVV10": 0.15, "rev-vdW-DF2": 0.21}, {"member": "C_Se–C_Se in WSe₂", "note": "HSE06's gap is 2.08 eV.", "HSE06": 0.17, "screened hybrid": 0.13, "r²SCAN+rVV10": 0.16, "rev-vdW-DF2": 0.2}, {"member": "C_Se–C_Se in MoSe₂", "note": "HSE06's gap is 1.98 eV.", "HSE06": 0.38, "screened hybrid": 0.31, "r²SCAN+rVV10": 0.34, "rev-vdW-DF2": 0.34}, {"member": "C_Te–C_Te in MoTe₂", "note": "HSE06's gap is 1.57 eV.", "HSE06": 0.37, "screened hybrid": 0.34, "r²SCAN+rVV10": 0.34, "rev-vdW-DF2": 0.33}, {"member": "C_Se–C_Se in InSe", "note": "HSE06's gap is 2.27 eV. At the charge -1, r²SCAN+rVV10 has another shape or spin than HSE06, and rev-vdW-DF2 starts from that.", "HSE06": 0.91, "screened hybrid": 0.85, "r²SCAN+rVV10": 0.74}, {"member": "C_S–C_S in HfS₂", "note": "HSE06's gap is 2.18 eV. At the charge 0 the same atoms were 2.0 eV lower as another defect, in HSE06, which isn't counted. At the charge -1 the same atoms were 1.4 eV lower as another defect, in r²SCAN+rVV10's rough search, which isn't counted.", "HSE06": 0.53, "screened hybrid": 0.37, "r²SCAN+rVV10": 0.33, "rev-vdW-DF2": 0.42}, {"member": "C_Se–C_Se in PtSe₂", "note": "HSE06's gap is 1.98 eV.", "HSE06": 0.84, "screened hybrid": 0.85, "r²SCAN+rVV10": 0.85, "rev-vdW-DF2": 0.83}, {"member": "C_S–C_S in SnS₂", "note": "HSE06's gap is 2.52 eV. At the charge 0 the same atoms were 2.3 eV lower as another defect, in HSE06, which isn't counted. At the charge -1 the same atoms were 0.2 eV lower as another defect, in HSE06, which isn't counted.", "HSE06": 1.15, "screened hybrid": 1.04, "r²SCAN+rVV10": 0.95, "rev-vdW-DF2": 1.22}], "agreement": {"margin": 0.1, "all methods": {"on_each_member's_sign": {"agree": 9, "disagree": 0}, "on_each_pair's_order": {"agree": 27, "disagree": 0, "too_close_to_tell": 9}}, "screened hybrid against HSE06": {"on_each_member's_sign": {"agree": 9, "disagree": 0}, "on_each_pair's_order": {"agree": 28, "disagree": 0, "too_close_to_tell": 8}, "mean_difference": -0.0644, "mean_absolute_difference_as_percent_of_the_mean_size": 12.2, "mean_absolute_difference_in_changes_between_members_as_percent_of_their_mean_size": 14.2}, "r²SCAN+rVV10 against HSE06": {"on_each_member's_sign": {"agree": 9, "disagree": 0}, "on_each_pair's_order": {"agree": 27, "disagree": 0, "too_close_to_tell": 9}, "mean_difference": -0.0778, "mean_absolute_difference_as_percent_of_the_mean_size": 14.7, "mean_absolute_difference_in_changes_between_members_as_percent_of_their_mean_size": 24.1}, "rev-vdW-DF2 against HSE06": {"on_each_member's_sign": {"agree": 8, "disagree": 0}, "on_each_pair's_order": {"agree": 21, "disagree": 0, "too_close_to_tell": 7}, "mean_difference": -0.0075, "mean_absolute_difference_as_percent_of_the_mean_size": 9.0, "mean_absolute_difference_in_changes_between_members_as_percent_of_their_mean_size": 17.8}}}]}